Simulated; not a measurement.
{"formula": "Au4GaAl", "space_group": "P4/mmm", "property": "plasma frequency and Fermi velocity", "method": {"name": "r²SCAN", "program": "The DFT code and BoltzTraP2 26.3.1", "known_error": "In our tests on 28 metals, its plasma frequencies missed the measured ones by 13% in the median and were mostly too high, most of all in the magnets Fe and FeSn, at 1.7 and 2.6 times the measured."}, "notes": ["BoltzTraP2 interpolated the bands from 480 irreducible k-points. The sums over the Fermi surface are at 300 K, without spin–orbit coupling. The plasma frequency is Drude's, unscreened. All electrons are taken to have one mean free path λ, which isn't calculated. Correlations that make electrons heavier are left out."], "values": {"plasma_frequency_eV": 7.13, "rms_fermi_velocity_1e5_m_per_s": 11.3, "resistivity_times_mean_free_path_1e-16_ohm_m2": 11.5, "lowest_plasma_frequency_eV": 6.02, "highest_plasma_frequency_eV": 7.62, "resistivity_times_mean_free_path_along_best_axis_1e-16_ohm_m2": 10.2, "resistivity_times_mean_free_path_along_worst_axis_1e-16_ohm_m2": 15.3}, "structure": {"cell": {"a": 3.401, "c": 8.696}, "sites": [["Au", "2g", 0, 0, 0.3437], ["Au", "2h", 0.5, 0.5, 0.1618], ["Ga", "1a", 0, 0, 0], ["Al", "1d", 0.5, 0.5, 0.5]], "relaxed_in": "r²SCAN", "starting_structure": "a calculated one from the Alexandria database"}, "ground_state": {"method": "r²SCAN", "program": "dft", "energy_above_hull_meV_per_atom": 59, "magnetic_order": "none"}, "notes_on_the_results": {"notes": ["The plasma frequency is 7.62 eV in the ab plane and 6.02 along c, with a root mean square of 7.13. On their own k-mesh, these sums have 0.25 states per eV and atom at the Fermi level.", "The resistivity times λ is 10.2 × 10⁻¹⁶ Ω m² in the ab plane and 15.3 along c, with a harmonic mean of 11.5."]}, "run_times": {"this_property": ["r²SCAN single point with band energies, 4 runs (6 atoms, 432 k-points): from 10 s (bands at 84 k-points) to 25 s (bands at 320 k-points) on 4 vCPUs (AMD EPYC), summing to 76 s.", "r²SCAN single point with band energies (6 atoms, 432 k-points, bands at 480 k-points): 7 s on 16 vCPUs (AMD EPYC).", "BoltzTraP2, band interpolation and Boltzmann transport, 3 runs (6 atoms): from 11 s (4 bands, 84 irreducible k-points) to 12 s (4 bands, 480 irreducible k-points) on 4 vCPUs (AMD EPYC), summing to 34 s.", "Together these used 9.2 vCPU-minutes."]}}